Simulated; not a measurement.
{"material": "amorphous Zn₅₃Si₂₈W₁₉ oxide", "family": "amorphous oxide semiconductors", "design": {"base": "Zn", "second": "Si", "second_percent": 28, "third": "W", "third_percent": 19, "fourth": null, "fourth_percent": 0}, "nominal_atomic_percent": {"O": 62.41, "Si": 10.53, "W": 7.14, "Zn": 19.92}, "method": "One cell of this glass, which learned potentials quenched from the melt and DFT then relaxed. One cell's values scatter about the glass's. Springs kept the hot anions from pairing. So fast a quench leaves more disorder than a real glass has, and the composition may really crystallise or unmix. VASP then calculated the cells in r²SCAN+rVV10 at one k-point, without spin. A cell counts as relaxed if no force is over 0.15 eV/Å. A learned potential proposes how the ions follow a strain or a field, and directions in which it slides are pinned. That can leave one cell's modulus a fifth too high. The moduli are Voigt's averages, an upper bound. Neighbours are counted within 1.32 times the cation's usual distance to its three nearest anions, and their means are over the cations. The mean bond length averages each kind of bond's median. The formation energy is from the elements' crystals and molecules, whose runs had their own cutoff and k-meshes, with no correction. The electrons' responses are plain r²SCAN's. The spectrum is of independent electrons on a finer mesh, with the empty bands raised by HSE06's shift. Tauc's line is fitted where α is 30,000 to 200,000 per cm, and no gap is given where it ends well below the cells' lowest transitions. The index is at 633 nm, from ε∞ in a finite field, with that spectrum's dispersion.", "check_against_measurements": {"summary": "Against measurements on dense films and bulk glasses of oxides and oxynitrides, this method's mean error, and its root-mean-square error in a change, were: density 1% low and 5% (45 cases); Young's modulus 18% low and 21% (29 cases); index 1% high and 3% (34 cases); dielectric constant κ 3% low and 37% (76 cases); Tauc gap 13% low and 23% (31 cases, and 1 with no value). Over amorphous materials of all sorts, they were 1% high and 2% for 50 bond lengths, and 1% high and 13% for 53 coordination numbers. No formation energy or thermal conductivity was compared.", "properties": {"density": {"bar": "met", "least_change_taken_as_resolved": "12%"}, "Young's modulus": {"bar": "missed, with an error in a change of 21% (23% among films), against a bar of 11% and 64% for predicting no change", "least_change_taken_as_resolved": "26%"}, "refractive index": {"bar": "missed, with an error in a change of 4.1% among films, against a bar of 3.5% and 19% for predicting no change", "least_change_taken_as_resolved": "7%"}, "dielectric constant κ": {"bar": "missed, with an error in a change of 37% (45% among films), against a bar of 15% and 90% for predicting no change", "least_change_taken_as_resolved": "57%"}, "mean bond length": {"bar": "missed, with an error in a change of 2.7% among films, against a bar of 2% and 22% for predicting no change", "least_change_taken_as_resolved": "4%"}, "mean coordination number": {"bar": "missed, with an error in a change of 13% (15% among films), against a bar of 10% and 69% for predicting no change", "least_change_taken_as_resolved": "17%"}}}, "atoms_in_the_cell": {"O": 61, "Si": 10, "W": 7, "Zn": 20}, "density_g_per_cm3": 4.978, "youngs_modulus_gpa": 58.903, "mean_coordination": 4.351, "mean_bond_length_angstrom": 1.856, "formation_energy_ev_per_atom": -2.202, "static_dielectric_constant": 9.634, "refractive_index": 1.815, "tauc_gap_ev": 4.59, "bulk_modulus_gpa": 57.5, "shear_modulus_gpa": 22.156, "electronic_dielectric_constant": 3.192, "hse06_gap_between_levels_at_gamma_ev": 4.518, "failures": [], "structure_from_the_learned_potential": {"cubic_cell_side_angstrom": 10.934, "positions_angstrom": {"O": [[5.983, 7.639, 5.557], [6.539, 2.418, 10.632], [10.866, 7.256, 0.771], [8.527, 0.668, 9.568], [0.246, 1.621, 2.423], [4.572, 2.876, 6.996], [3.524, 7.61, 6.478], [1.547, 6.888, 8.032], [7.425, 6.767, 10.073], [6.708, 5.904, 2.96], [5.557, 10.745, 5.563], [9.413, 0.75, 4.276], [8.918, 3.165, 8.044], [4.616, 10.068, 2.633], [8.356, 8.998, 6.217], [7.997, 6.382, 7.456], [8.244, 8.839, 0.685], [10.73, 9.574, 2.877], [8.699, 5.655, 1.214], [6.8, 1.306, 3.276], [4.857, 5.418, 0.167], [5.6, 0.655, 8.502], [3.972, 4.721, 8.735], [3.927, 7.284, 9.135], [9.994, 8.463, 8.292], [2.679, 3.142, 3.969], [10.107, 5.573, 9.84], [3.355, 10.807, 10.628], [2.591, 8.003, 1.235], [5.37, 8.128, 0.548], [3.092, 1.586, 1.744], [1.086, 6.804, 3.218], [8.761, 3.93, 3.107], [1.385, 4.985, 5.668], [2.707, 1.055, 7.314], [7.756, 1.428, 6.113], [9.699, 2.532, 0.204], [1.257, 3.792, 8.026], [10.399, 10.548, 6.626], [2.277, 5.781, 10.541], [0.287, 4.875, 1.279], [8.922, 6.712, 3.669], [2.921, 5.306, 2.125], [4.858, 3.433, 2.27], [7.126, 9.585, 3.723], [1.31, 1.632, 10.745], [6.706, 9.056, 8.876], [0.026, 2.592, 5.922], [4.065, 6.322, 4.156], [2.544, 9.393, 8.127], [10.558, 10.54, 0.106], [6.54, 4.235, 8.115], [4.315, 1.377, 4.06], [3.655, 2.459, 10.196], [7.713, 4.126, 5.578], [10.885, 1.2, 8.536], [6.314, 10.602, 0.173], [10.794, 8.164, 5.717], [4.949, 5.417, 6.4], [10.16, 5.056, 6.866], [1.44, 0.338, 4.686]], "Si": [[9.88, 9.017, 6.803], [3.763, 2.459, 2.959], [8.266, 5.476, 2.786], [2.87, 7.811, 7.965], [4.613, 6.778, 5.597], [2.879, 1.358, 0.166], [5.035, 4.324, 7.542], [10.121, 5.801, 0.499], [0.473, 3.963, 6.581], [3.817, 5.853, 9.954]], "W": [[0.053, 0.326, 3.591], [5.751, 10.864, 3.753], [6.782, 0.841, 9.902], [6.877, 8.357, 10.569], [8.204, 4.548, 7.2], [10.497, 1.191, 10.277], [1.736, 6.501, 1.562]], "Zn": [[0.591, 6.595, 6.391], [5.89, 1.454, 6.674], [3.775, 10.802, 8.62], [10.209, 3.278, 1.944], [10.493, 7.782, 3.86], [9.61, 1.565, 6.938], [7.164, 7.648, 4.015], [3.96, 9.417, 0.944], [9.104, 6.972, 8.955], [7.969, 2.532, 4.35], [2.584, 5.052, 4.207], [0.983, 5.349, 9.13], [1.196, 10.811, 7.371], [2.865, 2.731, 8.368], [4.941, 5.461, 2.379], [2.823, 1.667, 5.432], [5.046, 3.492, 0.282], [10.084, 8.997, 1.05], [8.002, 10.615, 5.317], [6.926, 8.098, 7.194]]}}, "structure_relaxed_by_dft": {"cubic_cell_side_angstrom": 10.871, "positions_angstrom": {"O": [[5.919, 7.622, 5.566], [6.584, 2.382, 10.591], [10.791, 7.182, 0.766], [8.515, 0.586, 9.534], [0.395, 1.598, 2.449], [4.53, 2.823, 6.741], [3.407, 7.586, 6.372], [1.49, 6.882, 8.002], [7.4, 6.767, 10.085], [6.705, 5.844, 3.023], [5.459, 10.621, 5.561], [9.375, 0.775, 4.183], [8.788, 3.149, 8.033], [4.508, 9.982, 2.673], [8.297, 8.902, 6.145], [7.87, 6.358, 7.45], [8.207, 8.817, 0.804], [10.802, 9.529, 2.914], [8.641, 5.581, 1.246], [6.768, 1.253, 3.253], [4.873, 5.376, 0.033], [5.576, 0.687, 8.46], [3.829, 4.638, 8.564], [3.921, 7.223, 8.995], [9.925, 8.456, 8.242], [2.719, 3.208, 3.956], [9.981, 5.526, 9.765], [3.331, 10.752, 10.59], [2.53, 7.96, 1.199], [5.327, 8.047, 0.643], [3.104, 1.609, 1.757], [1.12, 6.627, 3.196], [8.786, 3.874, 3.139], [1.364, 4.931, 5.652], [2.682, 1.121, 7.358], [7.726, 1.353, 6.069], [9.632, 2.451, 0.247], [1.118, 3.758, 7.997], [10.326, 10.491, 6.499], [2.264, 5.737, 10.429], [0.309, 4.797, 1.207], [8.936, 6.655, 3.688], [2.986, 5.257, 2.01], [4.909, 3.437, 2.255], [7.075, 9.502, 3.692], [1.324, 1.678, 10.651], [6.669, 9.061, 8.903], [10.803, 2.577, 5.842], [4.016, 6.402, 4.04], [2.519, 9.374, 8.057], [10.605, 10.426, 0.092], [6.39, 4.204, 8.016], [4.331, 1.407, 4.052], [3.686, 2.456, 10.153], [7.611, 4.092, 5.532], [10.817, 1.165, 8.457], [6.254, 10.526, 0.236], [10.766, 8.119, 5.673], [4.806, 5.377, 6.25], [10.02, 5.039, 6.788], [1.516, 0.395, 4.797]], "Si": [[9.822, 8.961, 6.736], [3.788, 2.496, 2.954], [8.258, 5.411, 2.833], [2.818, 7.793, 7.884], [4.536, 6.789, 5.514], [2.877, 1.376, 0.186], [4.913, 4.26, 7.368], [10.035, 5.73, 0.489], [0.394, 3.932, 6.522], [3.792, 5.782, 9.796]], "W": [[0.15, 0.343, 3.658], [5.681, 10.775, 3.758], [6.763, 0.795, 9.865], [6.834, 8.348, 10.611], [8.088, 4.53, 7.164], [10.448, 1.143, 10.209], [1.745, 6.409, 1.489]], "Zn": [[0.573, 6.537, 6.352], [5.88, 1.411, 6.613], [3.74, 10.783, 8.59], [10.216, 3.207, 1.96], [10.527, 7.711, 3.816], [9.517, 1.543, 6.931], [7.184, 7.592, 4.082], [3.903, 9.357, 0.964], [9.02, 6.982, 8.911], [7.952, 2.476, 4.322], [2.534, 5.115, 4.157], [0.913, 5.344, 9.065], [1.21, 10.774, 7.218], [2.692, 2.744, 8.453], [4.954, 5.47, 2.377], [2.972, 1.809, 5.504], [5.094, 3.481, 0.277], [10.067, 8.949, 1.104], [8.024, 10.523, 5.193], [6.842, 8.116, 7.203]]}}, "run_times": ["melt and quench on the learned potential PET-MAD-S 1.6 (with VASP's single points, to correct its pressure), 6 runs (96 to 101 atoms): 2,150 to 3,484 s each on 16 vCPUs (AMD EPYC, Intel Xeon).", "r²SCAN+rVV10 relaxation in VASP, 6 runs (96 to 101 atoms): 930 to 3,825 s each on 16 vCPUs (AMD EPYC, Intel Xeon).", "r²SCAN response to a field in VASP, 4 runs (96 to 101 atoms): 2,972 to 3,815 s each on 16 vCPUs (AMD EPYC).", "r²SCAN+rVV10 force constants in VASP, 4 runs (96 to 101 atoms): 1,142 to 2,319 s each on 16 vCPUs (AMD EPYC).", "r²SCAN+rVV10 elastic constants in VASP, 6 runs (96 to 101 atoms): 1,708 to 3,000 s each on 16 vCPUs (AMD EPYC, Intel Xeon).", "HSE06 levels in VASP, 4 runs (96 to 101 atoms): 231 to 332 s each on 16 vCPUs (AMD EPYC, Intel Xeon).", "r²SCAN optical spectrum in VASP, 4 runs (96 to 101 atoms): 1,275 to 2,354 s each on 16 vCPUs (AMD EPYC, Intel Xeon).", "r²SCAN response to a field in VASP (again, by damped steps, as the Born charges had missed their sum rule) (96 atoms): 3,813 s on 16 vCPUs (AMD EPYC)."]}